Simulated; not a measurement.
{"step": "CF2CCHC(CF2)OH* → CF2CCHC(CF2)O* + H*", "face": "θ-CuAl₂(101)", "about": "Part of a network of reactions for the thermal atomic layer deposition of CuAl2 on itself. The slab was cut from the crystal at rev-vdW-DF2's lattice (a = 6.044, c = 4.870 Å), and is 6.3 Å thick, with its lowest 42% of atoms held and Al and Cu outermost. In rev-vdW-DF2 its surface energy is 20% above that of the lowest face that was tried, (001), at chemical potentials midway between those of the film's equilibria with its two neighbouring solids. In rev-vdW-DF2's tests of this slab with Cl, CO and an adatom, a finer k-mesh than the energies' moved an energy of adsorption by up to 0.03 eV (2.5%), a wider cell (where the site was the same) by 0.01 eV (1.1%), and more held layers by 0.11 eV (10.4%), where the percentages are of those energies' mean size. By rev-vdW-DF2's static energies this ending would take up more Al even at the film's Al-poor limit, so a lone fragment here binds to a face that would probably be partly covered. The film is taken to be this form of the crystal, though it may grow in another, or be amorphous.", "method": "Plane-wave PAW DFT in our DFT code. rev-vdW-DF2 made the structures and vibrations, from starts that learned potentials proposed, and r²SCAN+rVV10, optB88-vdW and RPBE are single points on those structures. optB88-vdW is close kin to rev-vdW-DF2, so their agreement shows little, and RPBE has no dispersion, so it binds large fragments too weakly. A star marks what is adsorbed. Each fragment is alone in its cell on a clean face, where a film that grows is crowded and rough. Energies are electronic, with no zero-point energy unless they say so. The slab is Al64Cu32, with its lowest 40 atoms held, in a cell of 1.88 nm² by 22.5 Å, with a dipole correction. Its k-mesh is 2×2 shifted for structures and 2×2 shifted for energies, which are extrapolated from a Gaussian smearing of 0.2 eV. Each energy had a search for lower electronic states. rev-vdW-DF2's also tested for a magnet, and the other methods have spin only where it found one. Wavenumbers are with the slab held still, so by the reduced mass the stretch of a bond to one of its atoms is too low, by up to about half where that atom is much the lighter. Reactants and products are each at their lowest found, and apart, from runs that aren't among those timed here. Free molecules and solids were relaxed in rev-vdW-DF2 too, in cells and meshes of their own, and each method has one cutoff for them and the slab. Atoms count as bonded within 1.22 times the sum of their covalent radii plus 0.1 Å, and hollows of different stacking aren't told apart.", "search": "The learned potential PET-MAD began 18 scans and 40 guesses with the bonds half made, and refined the lowest, which it also tried at 24 other places. Another learned potential climbed from 32 copies of the lowest tops. DFT tried 4 of the lowest paths, and a lower one may exist. Moves between sites and conformers are taken to be faster than the step. One calculator jumped between all these structures, which is the likely cause of any warning on its trajectory's energy.", "known_errors": ["Against 15 barriers of small molecules on Ru, Rh, Ir and NiAl, derived from measurements (three are those of functionals that match molecular beams, one of them RPBE), the mean absolute error was 0.41 eV (46% of the mean size) in rev-vdW-DF2, 0.50 (55%) in r²SCAN+rVV10, 0.35 (39%) in optB88-vdW and 0.16 (18%) in RPBE. On average rev-vdW-DF2 put the 7 from the gas 0.56 eV (77%) too low, the 5 splittings on the surface 0.29 eV (31%) too low and the 3 recombinations 0.28 eV (22%) too high. In rev-vdW-DF2, 29 differences between them of over 0.2 eV (0.87 on average) were 58% off, and 86% had the right sign. So rev-vdW-DF2 missed our pass mark (0.2 eV and 25%, with differences under 50% off and 85% right in sign). RPBE met it. Trends between faces are barely tested. No measured case had a halogen, a precursor or a large ligand, or was on Mo or a silicide.", "A random 162 steps were searched again on PET-MAD alone, about three times as hard and from another seed. In rev-vdW-DF2 its top was over 0.1 eV lower (about 14% of a typical barrier) in 24, and that much higher in 11. Only 10 of the lower ones were converged saddles that lead to the products, and those were at most 0.5 eV lower.", "As a test of the program alone, VASP made r²SCAN+rVV10 single points on the same structures for 1099 steps of smaller fragments without spin. Its barriers differed from our DFT code's by a mean 0.004 eV (0.6% of their mean size), and by at most 0.03."], "outcome": "The top is a saddle that was converged on DFT's forces, with a negative curvature along its mode. DFT relaxations from its two sides gave the structures before and after it. Those could stop at 0.05 eV/Å, so either may be a shelf and no true minimum.", "top_above_the_reactants_eV": {"rev-vdW-DF2": 0.54, "r²SCAN+rVV10": 0.57, "optB88-vdW": 0.55, "RPBE": 0.63, "range": "0.09 eV, 16% of their mean size (0.03 eV without RPBE)"}, "top_above_the_free_molecule_eV": {"rev-vdW-DF2": -1.76, "r²SCAN+rVV10": -2.15, "optB88-vdW": -1.88, "RPBE": -0.29, "range": "1.86 eV, 122% of their mean size (0.39 eV without RPBE)", "signs": "agree"}, "reaction_energy_eV": {"rev-vdW-DF2": -0.89, "r²SCAN+rVV10": -0.93, "optB88-vdW": -0.97, "RPBE": -0.77, "range": "0.20 eV, 22% of their mean size (0.08 eV without RPBE)", "signs": "agree"}, "rates": {"about": "By transition-state theory, at kT/h over the highest in free energy of the top and the two sides, with no tunnelling, diffusion or count of equivalent paths. Where two fragments meet, a constant is per site, and is to be multiplied by both coverages. The adsorbate's atoms vibrate harmonically on a rigid slab, with imaginary modes and those under 50 cm⁻¹ raised to that, which understates the entropy of what is loosely bound.", "°C": [200, 300, 400], "forward": {"rev-vdW-DF2_zero_point_change_to_the_top_eV": -0.2, "rev-vdW-DF2_prefactor_over_the_top_at_300_°C_per_s": "4.4e+12", "log10_rate_constant_per_s": {"rev-vdW-DF2": [9.0, 9.7, 10.2], "r²SCAN+rVV10": [8.6, 9.4, 9.9], "optB88-vdW": [8.8, 9.6, 10.1], "RPBE": [8.0, 8.9, 9.5], "range": [1.0, 0.8, 0.7], "range_without_RPBE": [0.4, 0.3, 0.3]}}, "backward": {"rev-vdW-DF2_zero_point_change_to_the_top_eV": -0.06, "rev-vdW-DF2_prefactor_over_the_top_at_300_°C_per_s": "8.1e+12", "log10_rate_constant_per_s": {"rev-vdW-DF2": [-1.7, 0.9, 2.8], "r²SCAN+rVV10": [-2.5, 0.2, 2.1], "optB88-vdW": [-2.7, 0.1, 2.1], "RPBE": [-1.3, 1.2, 3.0], "range": [1.4, 1.1, 0.9], "range_without_RPBE": [1.0, 0.8, 0.7]}}, "from_the_gas": {"about": "Of an ideal gas that is trapped at every collision, and then either leaves or takes this step, on 15 sites a nm².", "collisions_per_site_and_s_at_10_Pa": [6500.0, 5900.0, 5500.0], "log10_chance_per_collision": {"rev-vdW-DF2": [0.0, 0.0, 0.0], "r²SCAN+rVV10": [0.0, 0.0, 0.0], "optB88-vdW": [0.0, 0.0, 0.0], "RPBE": [-2.1, -2.9, -3.3], "range": [2.1, 2.9, 3.3], "range_without_RPBE": [0.0, 0.0, 0.0]}}}, "in_rev-vdW-DF2": {"apart": {"CF2CCHC(CF2)OH*": "O to 1 Al; C to 1 Al and 1 Cu; C to 1 Al", "H*": "H to 1 Al and 1 Cu", "CF2CCHC(CF2)O*": "O to 2 Al; C to 1 Al (×2)"}, "along_the_path": {"before": {"eV_against_the_top_on_the_structures_mesh": -0.53, "parting_O1–H2_Å": 0.99, "bonded": "O to 1 Al; C to 1 Al and 1 Cu; C to 1 Al"}, "top": {"eV_against_the_top_on_the_structures_mesh": 0.0, "parting_O1–H2_Å": 1.36, "bonded": "O to 1 Al; H to 1 Cu; C to 1 Al and 1 Cu; C to 1 Al"}, "after": {"eV_against_the_top_on_the_structures_mesh": -1.32, "parting_O1–H2_Å": 3.66, "bonded": "O to 2 Al; H to 1 Al and 1 Cu; C to 1 Al and 1 Cu; C to 1 Al"}}, "at_the_top": {"bonds_to_the_slab_Å": {"O1–Al(s)": [1.97], "H2–Cu(s)": [1.7], "C6–Al(s)": [2.02], "C6–Cu(s)": [2.34], "C10–Al(s)": [2.1]}, "own_bonds_Å": {"O1–C3": 1.37, "C3–C4": 1.36, "C4–C6": 1.47, "C6–C7": 1.35, "C7–F8": 1.33, "C7–F9": 1.33, "C3–C10": 1.5, "C10–F11": 1.39, "C10–F12": 1.38}, "bader_charge_e": -1.94, "bader_charges_e": {"O1": -1.2, "C3": 0.48, "C4": -0.01, "C6": -0.53, "C7": 1.08, "F8": -0.63, "F9": -0.66, "C10": 0.58, "F11": -0.63, "F12": -0.65}, "work_function_eV": {"clean": 4.58, "with_it": 4.81}, "d_band_centre_of_the_bonded_atoms_when_clean_eV": -3.3, "largest_move_of_a_slab_atom_Å": 0.27, "wavenumbers_cm-1": "1072i 41 49 78 105 118 136 169 183 202 252 290 305 335 386 454 504 551 553 574 612 639 725 787 853 945 965 1012 1022 1138 1169 1200 1309 1559 1575 3063", "structure_Å": "O1 0.00 0.00 1.39; H2 -1.27 0.17 0.93; C3 0.14 -1.31 1.78; C4 1.33 -1.96 1.90; H5 1.27 -2.96 2.34; C6 2.66 -1.46 1.53; C7 3.70 -1.83 2.31; F8 3.63 -2.58 3.40; F9 4.96 -1.46 2.11; C10 -1.16 -2.03 1.91; F11 -2.03 -1.36 2.77; F12 -0.98 -3.29 2.44; Al(s) 0.38 0.64 -0.44; Cu(s) -2.32 0.43 -0.38; Cu(s) 2.95 -2.92 -0.27; Al(s) 2.97 -0.25 -0.06; Al(s) -1.95 -2.01 -0.03"}}, "notes": ["Whatever has over nine atoms other than H is in a wider cell than the rest. Each energy is taken against its own cell's clean slab.", "No barrier was sought between the gas and its adsorbed state."], "run_times": ["a search for a fragment's poses with the learned potential PET-MAD (108 atoms): 2,029 s on 16 vCPUs (Intel Xeon).", "a search for a step's saddles with the learned potential PET-MAD (108 atoms): 1,484 s on 16 vCPUs (AMD EPYC).", "rev-vdW-DF2 search for a saddle and its ends in our DFT code, with the learned potential PET-MAD choosing the steps, 2 runs (108 atoms): 915 to 1,472 s each on 16 vCPUs (AMD EPYC).", "rev-vdW-DF2 relaxation of a slab in our DFT code (96 atoms): 142 s on 16 vCPUs (Intel Xeon).", "rev-vdW-DF2 single point on a slab in our DFT code, with a search for lower electronic states, 3 runs (96 to 108 atoms): 22 to 177 s each on 16 vCPUs (AMD EPYC).", "r²SCAN+rVV10 single point on a slab in our DFT code, with a search for lower electronic states, 2 runs (96 to 108 atoms): 81 to 167 s each on 16 vCPUs (AMD EPYC, Intel Xeon).", "optB88-vdW single point on a slab in our DFT code, with a search for lower electronic states, 2 runs (96 to 108 atoms): 46 to 64 s each on 16 vCPUs (AMD EPYC, Intel Xeon).", "RPBE single point on a slab in our DFT code, with a search for lower electronic states, 2 runs (96 to 108 atoms): 20 to 37 s each on 16 vCPUs (AMD EPYC).", "searches for saddles and their ends with a learned potential, and not DFT (108 atoms): 17 s on one shared H100.", "rev-vdW-DF2 force constants of an adsorbate by finite differences in our DFT code, 2 runs (108 atoms): 624 to 631 s each on 16 vCPUs (AMD EPYC)."]}